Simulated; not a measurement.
{"formula": "Ba8Te4Se3S", "space_group": "R-3m", "property": "phonon spectrum", "method": {"name": "harmonic phonons by finite displacements in r²SCAN+rVV10", "program": "The DFT code for the forces and phonopy 4.13 for the interpolation, with our own scripts for the force constants and sums", "known_error": "In our tests of r²SCAN on insulators without moments, the highest optical frequency at Γ, without any longitudinal shift, was typically 1.3% from the measured one (91 crystals) and the entropy at 298 K 1.2% (62), with nine in ten within about 6 and 4%, but one soft polar mode was 30% too low."}, "notes": ["The force constants are from frozen waves at 4 distinct wavevectors, on a superlattice that is at least 19 Å across.", "The LO–TO splitting is from Born charges and ε∞ found by perturbation theory with r²SCAN.", "The optical frequencies at Γ are without the shift of the longitudinal modes.", "The sums over the modes are given whether or not the crystal survives to each temperature, and leave out anharmonicity and thermal expansion.", "An instability between the calculated wavevectors could be missed, as could a weak one to a uniform strain.", "The Debye temperature is that of a Debye spectrum with the same mean frequency, and can lie far from the usual one, which rests on the sound waves.", "The dispersion's lines are in the reciprocal axes of the conventional cell, and run from Γ up to the wave that doubles the primitive cell. A point with * is interpolated, which is least sure for the lowest branches, and can make a real mode imaginary. At ζ = 0 the longitudinal modes have their shift for that direction.", "Wavevectors q are in the reciprocal axes of the conventional cell.", "The values leave out spin–orbit coupling.", "The remaining notes are on the crystal's structure and ground state.", "The gap in r²SCAN+rVV10 is typically 20 to 30% too narrow, by our tests.", "With spin–orbit coupling a gap in r²SCAN+rVV10 is usually too narrow, so it needn't be nearer the real one than the gap without."], "values": {"has_imaginary_modes": false, "highest_frequency_cm-1": 182, "optical_frequencies_at_gamma_cm-1": [47, 47, 48, 48, 48, 48, 66, 66, 75, 75, 75, 76, 76, 76, 76, 77, 77, 91, 91, 95, 95, 95, 97, 98, 98, 107, 108, 108, 110, 110, 111, 112, 113, 113, 116, 116, 116, 118, 124, 124, 124, 124, 154, 158, 158], "highest_longitudinal_frequency_at_gamma_cm-1": 182, "frequencies_at_zone_boundary_cm-1": {"q = (0, 1/2, 1)": [34, 35, 35, 35, 52, 53, 53, 55, 64, 64, 65, 66, 67, 75, 76, 76, 82, 88, 89, 91, 92, 94, 96, 96, 97, 99, 100, 100, 101, 103, 107, 108, 111, 111, 112, 112, 113, 113, 115, 116, 116, 120, 123, 128, 131, 159, 162, 167], "q = (1/2, 0, 1/2)": [45, 46, 47, 48, 55, 57, 58, 60, 62, 62, 66, 67, 71, 72, 73, 73, 73, 74, 82, 83, 87, 87, 93, 94, 97, 98, 100, 103, 104, 105, 105, 107, 109, 109, 110, 112, 112, 113, 116, 116, 120, 121, 125, 128, 151, 156, 159, 179], "q = (0, 0, 3/2)": [45, 45, 51, 51, 53, 53, 55, 64, 64, 64, 65, 67, 67, 68, 73, 78, 79, 79, 79, 79, 79, 93, 93, 94, 94, 98, 100, 100, 100, 106, 106, 107, 109, 109, 110, 112, 112, 115, 117, 117, 120, 120, 122, 132, 144, 160, 160, 181]}, "dispersion_cm-1": {"(ζ, 0, 0)": {"ζ = 0": [0, 0, 0, 47, 47, 48, 48, 48, 49, 66, 66, 75, 75, 76, 76, 76, 76, 76, 77, 77, 91, 95, 95, 95, 95, 97, 98, 99, 107, 108, 108, 110, 111, 112, 113, 113, 115, 116, 116, 118, 124, 124, 124, 124, 143, 154, 158, 180], "ζ = 3/4*": [30, 43, 50, 51, 51, 55, 56, 58, 60, 61, 64, 66, 68, 69, 71, 75, 75, 80, 86, 87, 92, 93, 94, 96, 98, 98, 99, 99, 100, 102, 107, 108, 109, 111, 112, 113, 113, 114, 115, 115, 117, 120, 125, 130, 142, 159, 164, 175], "ζ = 3/2": [34, 35, 35, 35, 52, 53, 53, 55, 64, 64, 65, 66, 67, 75, 76, 76, 82, 88, 89, 91, 92, 94, 96, 96, 97, 99, 100, 100, 101, 103, 107, 108, 111, 111, 112, 112, 113, 113, 115, 116, 116, 120, 123, 128, 131, 159, 162, 167]}, "(ζ, ζ, 0)": {"ζ = 0": [0, 0, 0, 47, 47, 48, 48, 48, 49, 66, 66, 75, 75, 76, 76, 76, 76, 76, 77, 77, 91, 95, 95, 95, 95, 97, 98, 99, 107, 108, 108, 110, 111, 112, 113, 113, 115, 116, 116, 118, 124, 124, 124, 124, 143, 154, 158, 180], "ζ = 1/3*": [38, 43, 45, 50, 51, 52, 53, 56, 62, 65, 66, 67, 69, 69, 71, 76, 78, 84, 87, 91, 91, 92, 93, 95, 98, 99, 100, 102, 102, 104, 105, 105, 110, 110, 112, 112, 113, 113, 115, 115, 118, 120, 126, 127, 140, 157, 165, 170], "ζ = 1/2": [34, 35, 35, 35, 52, 53, 53, 55, 64, 64, 65, 66, 67, 75, 76, 76, 82, 88, 89, 91, 92, 94, 96, 96, 97, 99, 100, 100, 101, 103, 107, 108, 111, 111, 112, 112, 113, 113, 115, 116, 116, 120, 123, 128, 131, 159, 162, 167]}, "(0, 0, ζ)": {"ζ = 0": [0, 0, 0, 47, 47, 48, 48, 48, 48, 66, 66, 75, 75, 75, 76, 76, 76, 76, 77, 77, 91, 91, 95, 95, 95, 98, 98, 99, 108, 108, 110, 110, 111, 112, 113, 113, 115, 116, 116, 118, 124, 124, 124, 124, 136, 158, 158, 182], "ζ = 3/4*": [26, 26, 35, 50, 50, 51, 56, 56, 56, 64, 64, 69, 69, 72, 72, 72, 72, 82, 82, 82, 93, 93, 97, 97, 97, 97, 97, 98, 99, 107, 107, 110, 110, 110, 111, 114, 114, 115, 115, 115, 122, 122, 122, 131, 141, 159, 159, 182], "ζ = 3/2": [45, 45, 51, 51, 53, 53, 55, 64, 64, 64, 65, 67, 67, 68, 73, 78, 79, 79, 79, 79, 79, 93, 93, 94, 94, 98, 100, 100, 100, 106, 106, 107, 109, 109, 110, 112, 112, 115, 117, 117, 120, 120, 122, 132, 144, 160, 160, 181]}}, "density_of_states": {"bin_width_cm-1": 10, "percent_of_modes": [0, 0, 1, 2, 5, 8, 10, 10, 5, 14, 13, 17, 5, 2, 1, 2, 3, 2, 0]}, "mean_frequency_cm-1": 93, "mean_frequency_by_element_cm-1": {"Ba": 84, "Te": 86, "Se": 106, "S": 154}, "debye_temperature_of_the_mean_frequency_K": 179, "widest_gap_cm-1": 0, "zero_point_energy_meV_per_atom": 17.3, "vibrational_free_energy_meV_per_atom": {"50 K": 16, "100 K": 8, "200 K": -23, "298 K": -66, "600 K": -243, "1000 K": -537}, "vibrational_entropy_J_per_K_mol_atoms": {"50 K": 8.6, "100 K": 21.3, "200 K": 37.1, "298 K": 46.8, "600 K": 64.1, "1000 K": 76.8}, "isochoric_heat_capacity_J_per_K_mol_atoms": {"50 K": 14.4, "100 K": 21.3, "200 K": 23.9, "298 K": 24.5, "600 K": 24.8, "1000 K": 24.9}, "isochoric_specific_heat_at_298_K_J_per_g_K": 0.209, "mean_on_site_force_constant_N_per_m": {"Ba": 63, "Te": 61, "Se": 55, "S": 46}, "rms_displacement_along_one_axis_at_298_K_Å": {"Ba": 0.109, "Te": 0.11, "Se": 0.11, "S": 0.116}, "rms_displacement_along_one_axis_at_0_K_Å": {"Ba": 0.041, "Te": 0.042, "Se": 0.047, "S": 0.06}, "rms_displacement_by_axis_at_298_K_Å": {"Ba": {"c": 0.109, "perpendicular to c": 0.109}, "Te": {"c": 0.108, "perpendicular to c": 0.111}, "Se": {"c": 0.112, "perpendicular to c": 0.11}, "S": {"c": 0.116, "perpendicular to c": 0.116}}}, "structure": {"cell": {"a": 9.579, "c": 23.565}, "sites": [["Ba", "6c", 0, 0, 0.245], ["Ba", "18h", 0.1648, 0.8352, 0.5775], ["Te", "3a", 0, 0, 0], ["Te", "9e", 0.5, 0, 0], ["Se", "9d", 0.5, 0, 0.5], ["S", "3b", 0, 0, 0.5]], "relaxed_in": "r²SCAN+rVV10", "starting_structure": "a calculated one from the Alexandria database"}, "ground_state": {"method": "r²SCAN+rVV10", "program": "dft", "energy_above_hull_meV_per_atom": 19, "magnetic_order": "none"}, "notes_on_the_results": {"notes": ["The zone's boundary is listed only where a wave doubles the cell. The softest mode there has 57% of its kinetic energy on Ba, 29% on Te and 15% on Se.", "The spectrum has no gap wider than 6 cm⁻¹."]}, "run_times": {"this_property": ["r²SCAN+rVV10 single point (16 atoms, 4×4×4 k-mesh): 26 s on 4 vCPUs (AMD EPYC).", "r²SCAN+rVV10 single point, 53 runs: from 23 s (16 atoms, 4×4×4 k-mesh) to 54 s (32 atoms, 32 k-points) on 16 vCPUs, summing to 34 min.", "r²SCAN DFPT permittivity and Born charges with their ground state (16 atoms, 3×3×3 k-mesh, further k-points of its own for the field's response): 41 s on 16 vCPUs (AMD EPYC).", "phonopy, phonon spectrum and thermal properties from given force constants (16 atoms): 2 s on 4 vCPUs (AMD EPYC).", "phonopy, phonon density of states from given force constants (16 atoms): 2 s on 4 vCPUs (AMD EPYC).", "phonopy, phonon dispersion from given force constants (16 atoms): 2 s on 4 vCPUs (AMD EPYC).", "Together these used 9.3 vCPU-hours."]}}